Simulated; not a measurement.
{"formula": "NiPdPtSn", "space_group": "P4/nmm", "property": "relaxed structure and formation energy", "method": {"name": "r²SCAN", "program": "our DFT code", "known_error": "On alloys and other crystals with few anions or none in our tests, it missed measured formation enthalpies by 0.05 eV per atom and volumes by 1.5% on average. Its competing phases and elements may have used any of our builds. Put on one zero, their energies agreed within 0.13 meV per atom in nine of ten, but about one magnetic run in fifty ended in another state."}, "notes": ["A learned potential took the relaxation's first steps, and DFT finished it. No distortion of lower symmetry was looked for, except any that an order of spins or orbitals brings, so the crystal may be unstable against one.", "The values with spin–orbit coupling rest on a further run, with no atom moved. All the others leave it out. In our tests on six compounds, our DFT code and VASP differed by 0.01 eV per atom on average in the coupling's effect on the formation energy.", "The hull is built from a list of measured and predicted phases of these elements, in the same method. Most of those were relaxed by a learned potential and then loosely by DFT, which in a few left the potential's cell as it was.", "In our tests the cohesive energies of 22 transition metals missed by 0.4 eV per atom on average, and a compound carries its elements' errors in proportion.", "The states at the Fermi level are averaged over about 0.1 eV.", "Our list of phases has no other structure of this formula, so none was compared.", "r²SCAN puts grey tin, the reference for Sn, about 0.1 eV per atom too far below white tin, the metal (against the real difference in Mehl et al., arXiv:2010.07168). So a metal's formation energy can be about 0.1 eV too high for each Sn atom, as our fit to measured intermetallics also finds, with a wide scatter. That changes its energy above the hull only where elemental Sn is a competing phase."], "structure": {"origin_choice": 2, "cell": {"a": 4.024, "c": 7.437}, "sites": [["Ni", "2a", 0.75, 0.25, 0], ["Pd", "2b", 0.75, 0.25, 0.5], ["Pt", "2c", 0.25, 0.25, 0.2232], ["Sn", "2c", 0.25, 0.25, 0.761]], "relaxed_in": "r²SCAN", "before_relaxation": {"source": "a calculated one from the Alexandria database", "space_group": "P4/nmm", "origin_choice": 2, "cell": {"a": 4.082, "c": 7.47}, "sites": [["Ni", "2a", 0.75, 0.25, 0], ["Pd", "2b", 0.75, 0.25, 0.5], ["Pt", "2c", 0.25, 0.25, 0.2233], ["Sn", "2c", 0.25, 0.25, 0.7597]]}}, "values": {"formation_energy_eV_per_atom": -0.31, "energy_above_hull_meV_per_atom": 89, "cohesive_energy_eV_per_atom": 4.73, "band_gap_eV": 0.0, "states_at_fermi_level_per_eV_per_atom": 0.47, "unenhanced_sommerfeld_coefficient_mJ_per_K2_per_mol_of_atoms": 1.1, "density_g_per_cm3": 13.21, "volume_Å3_per_atom": 15.05, "magnetic_order": "none", "formation_energy_with_spin_orbit_eV_per_atom": -0.292, "band_gap_with_spin_orbit_eV": 0.0, "states_at_fermi_level_with_spin_orbit_per_eV_per_atom": 0.51, "dimensions_of_bonding": 3, "is_polar": false, "nearest_neighbours_Å": {"Ni–Pt": 2.61, "Ni–Sn": 2.68, "Pd–Sn": 2.8}, "neighbours": {"Ni": "4 Pt at 2.61 Å, 4 Sn at 2.68 Å and 4 Ni at 2.85 Å [cuboctahedron]", "Pd": "4 Sn at 2.80 Å, 4 Pd at 2.85 Å and 4 Pt at 2.88 Å [cuboctahedron]", "Pt": "4 Ni at 2.61 Å, 4 Sn at 2.85 Å and 4 Pd at 2.88 Å [cuboctahedron]", "Sn": "4 Ni at 2.68 Å, 4 Pd at 2.80 Å and 4 Pt at 2.85 Å [cuboctahedron]"}, "shortest_distances_of_other_pairs_Å": {"Ni–Pd": 3.72}, "lowest_mixture_of_other_formulas": [{"formula": "Ni3Pt", "space_group": "Pm-3m", "share_of_atoms": 0.333, "formation_energy_eV_per_atom": -0.09, "structure_is_from": "the Materials Project"}, {"formula": "Pd3Sn", "space_group": "Pm-3m", "share_of_atoms": 0.333, "formation_energy_eV_per_atom": -0.5, "structure_is_from": "the Materials Project"}, {"formula": "PtSn", "space_group": "P6_3/mmc", "share_of_atoms": 0.333, "formation_energy_eV_per_atom": -0.607, "structure_is_from": "the Materials Project"}], "energy_above_that_mixture_meV_per_atom": 89}, "notes_on_the_results": {"notes": ["The formation energy is relative to ferromagnetic fcc Ni, fcc Pd (ferromagnetic in r²SCAN, unlike the real metal; the moments lower that metal by about 10 meV per Pd atom), fcc Pt and grey Sn.", "No lower state came from starting with parallel or opposed spins."]}, "run_times": {"relaxation_and_ground_state": ["The learned potential PET-OMat, first guess at the structure, which DFT may not use (8 atoms): 10 s on 4 vCPUs (AMD EPYC).", "Our DFT code, r²SCAN single point, 10 runs: from 8 s (8 atoms, 288 k-points, light settings) to 37 s (16 atoms, 144 k-points, spin-polarised, light settings) on 4 vCPUs (AMD EPYC), summing to 2.8 min.", "Our DFT code, r²SCAN single point, 2 runs (16 atoms, spin-polarised, light settings): 11 s (147 k-points) and 22 s (144 k-points) on 16 vCPUs (AMD EPYC).", "Our DFT code, r²SCAN relaxation (8 atoms, 294 k-points, 6 steps): 17 s on 4 vCPUs (AMD EPYC).", "Our DFT code, r²SCAN single point with band energies (8 atoms, 384 k-points, bands at 186 k-points): 21 s on 4 vCPUs (AMD EPYC).", "Our DFT code, r²SCAN single point with density of states (8 atoms, 144 k-points, 1,152-point k-mesh for the density of states): 17 s on 4 vCPUs (AMD EPYC).", "Our DFT code, r²SCAN+SOC single point with density of states (8 atoms, 144 k-points, 1,152-point k-mesh for the density of states): 22 s on 16 vCPUs (AMD EPYC).", "Together these used 30 vCPU-minutes."]}}